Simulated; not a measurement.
{"formula": "Ba7Au2In2", "space_group": "Cmmm", "property": "plasma frequency and Fermi velocity", "method": {"name": "r²SCAN", "program": "The DFT code and BoltzTraP2 26.3.1", "known_error": "In our tests on 28 metals, its plasma frequencies missed the measured ones by 13% in the median and were mostly too high, most of all in the magnets Fe and FeSn, at 1.7 and 2.6 times the measured."}, "notes": ["BoltzTraP2 interpolated the bands from 1332 irreducible k-points. The sums over the Fermi surface are at 300 K, without spin–orbit coupling. The plasma frequency is Drude's, unscreened. All electrons are taken to have one mean free path λ, which isn't calculated. Correlations that make electrons heavier are left out.", "These are the figures of the magnetic order that is given, and can change much with that order."], "caution": "The crystal's structure or ground state is in some doubt; see the notes after the results.", "values": {"plasma_frequency_eV": 2.1, "rms_fermi_velocity_1e5_m_per_s": 2.7, "resistivity_times_mean_free_path_1e-16_ohm_m2": 32.4, "lowest_plasma_frequency_eV": 1.95, "highest_plasma_frequency_eV": 2.28, "resistivity_times_mean_free_path_along_best_axis_1e-16_ohm_m2": 29.6, "resistivity_times_mean_free_path_along_worst_axis_1e-16_ohm_m2": 36.7, "spin_polarisation_of_current_percent": -3}, "structure": {"cell": {"a": 9.24, "b": 12.833, "c": 8.166}, "sites": [["Ba", "2a", 0, 0, 0], ["Ba", "4l", 0, 0.5, 0.2573], ["Ba", "8m", 0.25, 0.25, 0.2646], ["Au", "4i", 0, 0.2938, 0], ["In", "4h", 0.1551, 0, 0.5]], "relaxed_in": "r²SCAN", "starting_structure": "a calculated one from the Alexandria database"}, "ground_state": {"method": "r²SCAN", "program": "dft", "energy_above_hull_meV_per_atom": 86, "magnetic_order": "ferromagnetic", "kind_of_order_is_decided_in_this_method": false}, "notes_on_the_results": {"notes": ["The plasma frequency is 2.28 eV along a, 2.05 along b and 1.95 along c, with a root mean square of 2.10.", "The resistivity times λ is 29.6 × 10⁻¹⁶ Ω m² along a, 31.7 along b and 36.7 along c, with a harmonic mean of 32.4.", "The mean plasma frequency is 1.46 eV for the majority spin and 1.51 eV for the minority spin, which add in squares. In these sums the two spins have 0.47 and 0.55 states per eV and atom, with root-mean-square velocities of 2.77 and 2.64 × 10⁵ m/s. With one relaxation time, the current's spin polarisation is 3%, in favour of the minority spin.", "The remaining notes are on the crystal's structure and ground state.", "The magnetic order is undecided, since no order with opposed spins was tried. DFT often gives a metal weak moments that the real one lacks, so this one's may not be real."]}, "run_times": {"this_property": ["r²SCAN single point with band energies, 10 runs (11 atoms, 192 k-points, spin-polarised): from 65 s (bands at 36 k-points) to 2.0 min (bands at 320 k-points) on 16 vCPUs, summing to 15 min.", "BoltzTraP2, band interpolation and Boltzmann transport, 5 runs (11 atoms): from 3 s (14 bands, 36 irreducible k-points) to 13 s (16 bands, 1,332 irreducible k-points) on 4 vCPUs (AMD EPYC), summing to 31 s.", "Together these used 4.0 vCPU-hours."]}}